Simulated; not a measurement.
{"material": "P4/mmm FeNi(101) on Fm-3m Ag(111)", "family": "joints between two conductors", "design": {"substrate": "Ag", "film": "FeNi", "fit": 1}, "method": "One abrupt interface between two stoichiometric slabs in vacuum, at 0 K, with the film strained to the substrate. Indices are on the axes of each space group's standard setting. Each crystal was relaxed beforehand in r²SCAN+rVV10 in VASP. The learned potential PET-MAD ranked its faces and endings, and with D3 chose the arrangement, and but for magnetic metals and some other magnets set the film's thinning and inner displacements and each slab's far face, which DFT holds as they are. r²SCAN+rVV10 in our DFT code (PAW, 480 eV, dipole correction) relaxed up to 6 Å on each side of the interface, and the same atoms of each slab alone, for up to three pairs of endings. The values are those of the pair with the highest work of separation less the cost of its two cuts, which is the potential's less what the bare slabs gain in DFT.", "check_against_measurements": {"summary": "The works were compared with published values for 30 pairs. The 6 pairs of solid elements, whose values rest on estimated surface energies, were 0.27 J/m² off (root mean square), but the 24 of a metal on a carbide, nitride or boride, mostly measured as liquid drops and then raised by 28% (the median by which the solid metals' calculated surface energies exceed their liquids' measured surface tensions), were 1.3 J/m² too high on average, and their differences hardly beat predicting none (1.15 against 1.26 J/m²). The work functions of 41 faces, nearly all of elements, were 0.31 eV off, and 0.11 eV too low on average. Works between other compounds, and the distance, are unchecked. About a fifth of the library was added after this comparison: most of its magnets, ordered alloys and semimetals, every crystal of over 24 atoms, and those with Pr, Nd or a noble gas.", "properties": {"work of separation": {"bar": "missed, with an error in a change of 1.18 J/m², against a bar of 0.45 and 1.44 for predicting no change", "least_change_taken_as_resolved": "1.45 J/m²"}, "contact potential": {"bar": "missed, with an error in a change of 0.41 eV, against a bar of 0.30 and 0.82 for predicting no change", "least_change_taken_as_resolved": "0.45 eV"}}}, "warnings": ["r²SCAN often makes a magnetic metal's moments too large, as it may FeNi's.", "Nothing tests how far the two crystals would react in time, or whether this interface could be grown. Other faces, endings or oxygen contents can give very different values."], "substrate": {"formula": "Ag", "space_group": "Fm-3m", "lattice_lengths_A": [4.083, 4.083, 4.083], "face": "(111)", "cells_in_the_ending": 1, "outer_planes_before_relaxing": "Ag, Ag at 2.4 Å", "bare_work_function_eV": 4.51}, "film": {"formula": "FeNi", "space_group": "P4/mmm", "lattice_lengths_A": [2.498, 2.498, 3.536], "face": "(101)", "cells_in_the_ending": 1, "outer_planes_before_relaxing": "FeNi, FeNi at 2.0 Å", "on_the_relaxed_bare_face": "each element's outermost atom lies at a depth of 0.0 Å for Fe and 0.1 Å for Ni", "note": "The lattice lengths are the unstrained crystal's, and the bare levels the strained film's.", "bare_work_function_eV": 5.02}, "fit": "2 cells of FeNi(101) on 3 of Ag(111), with [1-1-1] along [1-21], in 21.7 Å² and 39 atoms; the film is strained by +0.1% and +0.0% in the plane and −0.1% along its normal", "values": {"work_of_separation_J_per_m2": 2.82, "shortest_distance_across_A": 2.51, "contact_potential_eV": 0.5}, "standard_errors": {}, "definitions": {"work_of_separation_J_per_m2": "The energy to part the interface into two relaxed slabs, with the film still strained.", "shortest_distance_across_A": "The shortest distance between an atom of the substrate and one of the film.", "contact_potential_eV": "The film's work function less the substrate's, on the bare faces that join."}, "search": ["the learned potential PET-MAD, with D3's dispersion, relaxed 32 placings, and has a work of separation of 3.12 J/m² for this one", "FeNi ends, before relaxing and in one cell of its face, in FeNi, FeNi at 2.0 Å", "FeNi's (101) is (111) on the fcc-like axes that are often used for it", "the potential has no spin, and was given Cr in place of Fe", "in the search, magnetic FeNi kept its bulk's structure throughout"], "other_endings": [], "bonding": "shortest distance across 2.51 Å (Ni–Ag, the film's atom first); contacts within 1.17 times their covalent radii and 0.7 Å of both atoms' shortest: Ni–Ag 13.9 per nm² at 2.51–2.78 Å, Fe–Ag 18.5 per nm² at 2.72–2.77 Å", "magnetism": ["bulk FeNi is ferromagnetic, with 2.9 µB on Fe and 0.7 µB on Ni and 3.5 µB for each formula unit, which came lowest from 10 collinear starts in VASP's r²SCAN before it was relaxed, by 135 meV for each magnetic atom; longer and non-collinear orders weren't tried, and the real crystal's may differ", "in our DFT code's spheres, which differ from VASP's, its magnetic atoms nearest the interface have 3.0 µB on Fe and 0.8 µB on Ni, against 3.1 µB on Fe and 0.8 µB on Ni at the bare face; inside the slab they have 2.9 µB on Fe and 0.8 µB on Ni", "with spins started as in the bulk, the joined cell has 42.7 µB, and its parts 43.1"], "moments_of_the_structures_atoms_bohr_magnetons": [-0.0, -0.0, -0.0, -0.0, -0.0, -0.0, -0.0, 0.0, -0.0, 0.0, -0.0, -0.0, -0.0, -0.0, -0.0, 3.1, 0.79, 2.94, 0.78, 2.92, 0.75, 2.92, 0.76, 2.93, 0.77, 3.04, 0.76, 3.1, 0.79, 2.94, 0.78, 2.92, 0.75, 2.92, 0.76, 2.93, 0.78, 3.04, 0.76], "structure": {"cell_A": [[0.0, 5.0, 0.0], [-4.33, -2.5, 0.0], [0.0, 0.0, 35.84]], "symbols": "Ag Ag Ag Ag Ag Ag Ag Ag Ag Ag Ag Ag Ag Ag Ag Fe Ni Fe Ni Fe Ni Fe Ni Fe Ni Fe Ni Fe Ni Fe Ni Fe Ni Fe Ni Fe Ni Fe Ni", "substrate_atoms": 15, "positions_from_the_learned_potential_A": [[-2.89, 1.67, 6.91], [-2.89, -0.0, 9.27], [-1.44, 0.83, 11.62], [-2.89, 1.68, 13.97], [-2.89, 0.01, 16.36], [-4.33, -0.83, 6.91], [-4.33, 2.5, 9.27], [-2.89, 3.33, 11.62], [-0.02, 1.7, 13.98], [-0.02, 0.02, 16.26], [-1.44, 4.17, 6.91], [-1.44, 2.5, 9.27], [0.0, 3.33, 11.62], [-1.47, -0.82, 13.97], [-1.45, 2.53, 16.38], [-1.37, -0.05, 28.93], [-3.54, 1.2, 28.93], [-0.65, 3.7, 26.89], [-0.65, 1.2, 26.89], [-4.26, -0.05, 24.85], [-4.26, 2.45, 24.85], [-1.37, -0.05, 22.81], [-3.54, 1.2, 22.81], [-0.65, 3.7, 20.77], [-0.65, 1.2, 20.77], [-4.26, -0.05, 18.73], [-4.26, 2.45, 18.73], [-3.54, -1.3, 28.93], [-1.37, 2.45, 28.93], [-2.81, 2.45, 26.89], [-2.81, -0.05, 26.89], [-2.09, 1.2, 24.85], [-2.09, 3.7, 24.85], [-3.54, -1.3, 22.81], [-1.37, 2.45, 22.81], [-2.82, 2.45, 20.77], [-2.82, -0.05, 20.77], [-2.1, 1.2, 18.73], [-2.1, 3.7, 18.73]], "relaxed_positions_A": [[-2.89, 1.67, 6.91], [-2.89, -0.0, 9.27], [-1.44, 0.83, 11.62], [-2.87, 1.66, 13.98], [-2.84, -0.03, 16.34], [-4.33, -0.83, 6.91], [-4.33, 2.5, 9.27], [-2.89, 3.33, 11.62], [0.01, 1.67, 13.98], [0.03, -0.01, 16.31], [-1.44, 4.17, 6.91], [-1.44, 2.5, 9.27], [0.0, 3.33, 11.62], [-1.43, -0.84, 13.97], [-1.41, 2.49, 16.35], [-1.38, -0.04, 28.9], [-3.54, 1.21, 28.9], [-0.66, 3.71, 26.86], [-0.66, 1.21, 26.86], [-4.27, -0.04, 24.82], [-4.27, 2.46, 24.82], [-1.38, -0.03, 22.78], [-3.54, 1.22, 22.78], [-0.66, 3.72, 20.75], [-0.66, 1.24, 20.74], [-4.24, -0.09, 18.67], [-4.21, 2.41, 18.82], [-3.54, -1.29, 28.9], [-1.38, 2.46, 28.9], [-2.82, 2.46, 26.86], [-2.82, -0.04, 26.86], [-2.1, 1.21, 24.82], [-2.1, 3.71, 24.82], [-3.55, -1.28, 22.78], [-1.38, 2.47, 22.79], [-2.81, 2.48, 20.76], [-2.82, -0.02, 20.71], [-2.05, 1.16, 18.68], [-2.07, 3.68, 18.68]], "largest_force_eV_per_A": 0.065}, "run_times": ["structure search with the learned potential PET-MAD and D3 (39 atoms): 91 s on 16 vCPUs (AMD EPYC).", "r²SCAN+rVV10 relaxation of a slab in our DFT code, 3 runs (15 to 39 atoms): 12 to 397 s each on 16 vCPUs (AMD EPYC, Intel Xeon).", "r²SCAN+rVV10 single point of a slab in our DFT code, 3 runs (15 to 39 atoms): 17 to 389 s each on 16 vCPUs (AMD EPYC, Intel Xeon)."]}